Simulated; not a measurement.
{"formula": "BaCrAsO6", "space_group": "P312", "property": "lattice thermal conductivity", "of": {"temperature_K": 300}, "method": {"name": "the phonons' Boltzmann equation with three-phonon, four-phonon and isotope scattering but none by spins, and wave-like tunnelling between branches, on forces from r²SCAN+U", "program": "The DFT code, phono3py 4.13 and FourPhonon 1.3, with our own scripts for the force constants", "known_error": "In our test of r²SCAN near 300 K on 44 crystals that are bonded in three dimensions, it lay typically 13% above single crystals' measured values and 50% above polycrystals', and one in ten was off by a factor of 2. None of those was a metal or a magnet, or held hydrogen."}, "notes": ["The crystal is taken as perfectly ordered, and any mixing of its elements on one kind of site, as in a solid solution, would usually lower the conductivity, and greatly if their masses differ widely.", "The conductivity is a mean over directions, for the perfect lattice as it is at 0 K, whether or not that survives to this temperature.", "The force constants were fitted to the forces in 78 randomly displaced supercells, with Born charges found by perturbation theory with PBEsol+U, on the crystal as relaxed in that, with a U of 2.8 eV on Cr.", "The strongest bonds set the cubic forces' share, which says little of a loosely held atom.", "The carriers' medians are weighted by the heat that each mode carries, and that of the free path needn't be the product of the other two. These medians follow whichever modes still carry the heat, so more scattering can raise them.", "Branches are counted from the lowest at each wavevector.", "The phonons' mesh has 1,089 wavevectors, and a listed mode's share of the heat is that of all its equivalent wavevectors together. The modes nearest Γ also stand for the longer waves that the mesh misses, so their shares, and those of the lowest frequencies, depend on the mesh.", "Tunnelling between branches is in the conductivity, and is left out of the shares of the heat and of the medians.", "The heat capacity and the diffusivity too are the vibrations' alone.", "Wavevectors q are in the reciprocal axes of the conventional cell.", "The remaining notes are on the crystal's structure and ground state.", "In our tests on oxides, the gap in r²SCAN with a U missed measured ones by 0.5 eV on average, and was about as often too wide as too narrow.", "r²SCAN+U can choose the wrong magnetic order, or give one to a crystal that really has none."], "structure": {"cell": {"a": 4.968, "c": 5.719}, "sites": [["Ba", "1a", 0, 0, 0], ["Cr", "1d", "1/3", "2/3", 0.5], ["As", "1f", "2/3", "1/3", 0.5], ["O", "6l", 0.407, 0.0038, 0.6858]], "relaxed_in": "r²SCAN+U (U = 1 eV on Cr)", "starting_structure": "a calculated one from the Alexandria database"}, "values": {"conductivity_W_per_m_K": 4.9, "conductivity_by_axis_W_per_m_K": {"a": 5.8, "b": 5.8, "c": 3.0}, "isotopically_pure_conductivity_W_per_m_K": 4.9, "conductivity_in_100_nm_grains_W_per_m_K": 3.7, "conductivity_by_axis_within_one_100_nm_grain_W_per_m_K": {"a": 4.5, "b": 4.5, "c": 2.0}, "frequency_below_which_heat_is_carried_in_100_nm_grains_cm-1": {"50%": 71, "90%": 227}, "percent_of_heat_by_the_lowest_three_branches_in_100_nm_grains": 65, "lattice_thermal_diffusivity_mm2_per_s": 2.2, "isochoric_heat_capacity_MJ_per_m3_K": 2.23, "heat_carriers": {"median_free_path_nm": 19, "median_speed_km_per_s": 2.9, "median_lifetime_ps": 8.0, "percent_of_heat_capacity_that_carries_half_the_heat": 1.8}, "frequency_below_which_heat_is_carried_cm-1": {"50%": 59, "90%": 183}, "percent_of_heat_by_frequency_cm-1": {"0 to 50": 34, "50 to 100": 41, "100 to 150": 10, "150 to 200": 6, "200 to 250": 3, "250 to 300": 0, "300 to 350": 1, "over 350": 5}, "percent_of_heat_by_branch": {"1": 24, "2": 20, "3": 29, "4": 3, "5": 5, "6": 7, "7 to 27": 12}, "modes_that_carry_the_most_heat": [{"branch": 3, "at": "q = (1/11, 0, 0)", "equivalent_wavevectors": 6, "frequency_cm-1": 48, "speed_km_per_s": 6.2, "lifetime_ps": 29, "percent_of_heat": 8.3}, {"branch": 3, "at": "q = (1/11, 0, 1/9)", "equivalent_wavevectors": 12, "frequency_cm-1": 54, "speed_km_per_s": 5.7, "lifetime_ps": 12, "percent_of_heat": 5.0}, {"branch": 2, "at": "q = (1/11, 0, 1/9)", "equivalent_wavevectors": 12, "frequency_cm-1": 31, "speed_km_per_s": 3.1, "lifetime_ps": 31, "percent_of_heat": 3.9}, {"branch": 3, "at": "q = (0, 0, 1/9)", "equivalent_wavevectors": 2, "frequency_cm-1": 33, "speed_km_per_s": 4.9, "lifetime_ps": 57, "percent_of_heat": 3.5}, {"branch": 1, "at": "q = (1/11, 0, 1/9)", "equivalent_wavevectors": 12, "frequency_cm-1": 28, "speed_km_per_s": 3.7, "lifetime_ps": 18, "percent_of_heat": 3.1}, {"branch": 2, "at": "q = (1/11, 0, 0)", "equivalent_wavevectors": 6, "frequency_cm-1": 27, "speed_km_per_s": 3.8, "lifetime_ps": 14, "percent_of_heat": 1.5}, {"branch": 2, "at": "q = (1/11, 0, 2/9)", "equivalent_wavevectors": 12, "frequency_cm-1": 50, "speed_km_per_s": 3.0, "lifetime_ps": 16, "percent_of_heat": 1.5}, {"branch": 3, "at": "q = (1/11, 0, 2/9)", "equivalent_wavevectors": 12, "frequency_cm-1": 71, "speed_km_per_s": 3.9, "lifetime_ps": 8.6, "percent_of_heat": 1.3}], "heat_capacity_weighted_anharmonic_linewidth_percent_of_frequency": 2.4, "cubic_forces_at_classical_thermal_displacements_percent_of_harmonic": 13, "four_phonon_percent_of_heat_carrying_phonons_scattering": 6, "tunnelling_percent_of_conductivity": 6}, "ground_state": {"method": "r²SCAN+U", "program": "dft", "energy_above_hull_meV_per_atom": 120, "magnetic_order": "antiferromagnetic"}, "notes_on_the_results": {"notes": ["The forces are those of the antiferromagnetic state that was calculated, at 0 K. Its spins or orbitals then have less symmetry than the crystal, so the fit averages the force constants over their domains, and misses the harmonic forces by 1.1%. Heat that the spins carry is left out, and so is their scattering of phonons. That scattering would lower the lattice's part, above all where the spins are disordered. In our test at 300 K, MnF₂, MnO and MnTe, and NiO and Fe₂O₃ with a U, came out at 0.7 to 1.4 times their measured conductivities, but Cr₂O₃ at 3.4 times.", "The conductivity would be 7% higher without four-phonon scattering, and 1% lower in the relaxation-time approximation.", "Our own correction for the longest sound waves, which phono3py's mesh samples poorly, gives 11% of the conductivity.", "The grains' walls are taken to scatter every phonon. The conductivity in grains includes 0.29 W/(m K) of tunnelling, which was calculated again with the walls' scattering added to the modes' widths. The values by axis within one grain include tunnelling.", "Tunnelling isn't calculated again for the mean values without four-phonon scattering and with one isotope of each element, but is held at 0.29 W/(m K).", "By the fitted force constants, the lowest optical mode at Γ is 94 cm⁻¹, moving the atoms mostly perpendicular to c, with 62% of its kinetic energy on Ba, 17% on O and 13% on As; and the lowest mode of the waves that double the cell, at L, is 45 cm⁻¹, moving the atoms mostly perpendicular to c, with 46% of its kinetic energy on Ba, 29% on O and 15% on As. A mode can be low because its atoms are heavy, so these shares needn't show which atom is held most loosely.", "A separate calculation of its harmonic spectrum, by frozen waves, found no imaginary mode at its own wavevectors."]}, "run_times": {"this_property": ["Drawing of randomly displaced supercells: 2 s on 4 vCPUs (Intel Xeon).", "r²SCAN+U single point, 82 runs (spin-polarised): from 20 s (54 atoms, 2×2×2 k-mesh) to 2.0 min (90 atoms, 18 k-points) on 16 vCPUs, summing to 67 min.", "PBEsol+U single point, 4 runs (18 atoms, spin-polarised): from 13 s (24 k-points, light settings) to 20 s (36 k-points) on 4 vCPUs (AMD EPYC), summing to 63 s.", "PBEsol+U single point (18 atoms, 168 k-points, spin-polarised): 25 s on 16 vCPUs (AMD EPYC).", "PBEsol+U search for the lowest filling of the orbitals, 2 runs (18 atoms, 12 k-points, spin-polarised, light settings): 8 to 36 s each on 4 vCPUs (AMD EPYC).", "PBEsol+U relaxation (18 atoms, 36 k-points, spin-polarised, 6 steps): 16 s on 16 vCPUs (AMD EPYC).", "PBEsol+U single point with band energies, 3 runs (18 atoms, 168 k-points, spin-polarised): from 23 s (bands at 27 k-points) to 46 s (bands at 106 k-points) on 16 vCPUs (AMD EPYC), summing to 94 s.", "PBEsol+U DFPT permittivity and Born charges with their ground state (18 atoms, 96 k-points, further k-points of its own for the field's response, spin-polarised): 35 s on 16 vCPUs (AMD EPYC).", "phono3py and FourPhonon, phonon Boltzmann transport with three-phonon scattering and randomly sampled four-phonon processes, after a fit of force constants to given forces (9 atoms, 1,089 three-phonon q-points): 5.0 min on 16 vCPUs (Intel Xeon).", "Together these used 20 vCPU-hours."]}}